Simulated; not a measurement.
{"material": "IrO₂ on diamond(001)", "family": "contacts to diamond", "design": {"semiconductor": "diamond", "face": "(001)", "contact": "IrO2", "termination": null}, "name": "IrO₂ on diamond(001)", "semiconductor": "diamond", "semiconductor_face": "(001)", "contact": "IrO2", "contact_structure": "rutile type", "contact_space_group": "P4_2/mnm", "spin": "none, so any magnetic order is left out", "terminating_element": null, "segregated_element": null, "method": "Periodic cells of alternating semiconductor and contact, each with two interfaces and its own orientation of the contact, which takes the strain. The learned potential PET-MAD chose each cell's endings and arrangement. Our DFT code then relaxed all but the semiconductor's middle in r²SCAN (PAW, 480 eV). A barrier joins r²SCAN's Fermi level to the bulk's HSE06 band edges through the electrostatic potential in that middle, with spin–orbit coupling in the valence edge. It and the interface energy are means of the cell's two interfaces. The interface energy is against the bulk semiconductor and the strained contact, whose strain energy is the learned potential's, at the chemical potentials given, which are in the middle of any range that is left free, and against the pure element for any added atoms. That with no reservoir has each cell at the potentials that favour it least, of those that the two crystals allow. A relaxation has settled once its forces are under 0.12 eV/Å and the next step promises under 0.03 eV, or once they are under 0.35 eV/Å and two steps have gained under 0.03 eV.", "check_against_measurements": {"summary": "This method failed its comparison with measurements on such contacts. Against published hole barriers of 38 contacts on bare or terminated diamond, it was 0.62 eV off (root mean square), and 0.31 eV too high on average. The difference between two contacts or terminations was 0.66 eV off, which ties with the 0.67 eV of predicting none. Compounds and interface energies are unchecked. That comparison came before terminated faces were made to keep their order, and a rerun of most of those cases was no better. The calculated gap is 5.30 eV, against a measured 5.47 (as quoted by Baumann and Nemanich, Journal of Applied Physics 83, 2072, 1998). So these values are this method's, and aren't known to be a real contact's.", "properties": {}}, "notes": ["with one cell, the barrier is that of the arrangement found, and another search could give a different one", "every interface is clean and at 0 K; the search lets the outer 3 to 4 Å of each crystal mix, which for a reactive metal can take up most or all of the contact, as that may be only 11 Å thick", "the search is short and can miss the lowest arrangement, and the barriers have no image lowering or band bending", "the k-mesh is shifted to leave out the zone's centre, so states at a band's very edge aren't sampled; a negative barrier means that the Fermi level lies in the band, and its size is rough", "VASP supplied the band edges' small steps from the k-mesh to the true extrema, and the spin–orbit shift"], "electron_barrier_eV": 4.08, "hole_barrier_eV": 1.21, "hse06_band_gap_eV": 5.3, "interface_energy_J_per_m2": 2.67, "interface_energy_with_no_reservoir_J_per_m2": 3.57, "values_are": "means over the cells", "cells_without_a_result": 0, "barrier_standard_error_eV": 0.3, "barrier_standard_error_is": "from the difference between a cell's two interfaces", "chemical_potentials_against_the_elements_eV": {"C": 0.0, "Ir": -1.42, "O": -0.71}, "cells": [{"contact_face": "(100)", "contact_strains_percent": [3.2, -2.6], "area_angstrom2": 57.1, "formula": "C180Ir24O57", "electron_barrier_eV": 4.08, "hole_barrier_eV": 1.21, "interface_energy_J_per_m2": 2.67, "rough_electron_barriers_at_the_semiconductors_upper_and_lower_faces_from_the_field_in_its_middle_eV": [4.39, 3.78], "k_mesh": [4, 4, 1], "largest_force_eV_per_angstrom": 0.06, "relaxation_settled": true, "thickest_mixed_layer_angstrom": 0.0, "contact_atoms": 81, "contact_atoms_over_3.6_angstrom_from_the_semiconductors": 53, "structure_from_the_learned_potential": {"lattice_angstrom": [[-7.553, 0.0, 0.0], [-2.518, -7.553, 0.0], [-2.51, -3.395, 33.068]], "species": ["O", "O", "O", "O", "O", "O", "O", "O", "Ir", "Ir", "Ir", "Ir", "O", "O", "O", "O", "O", "O", "O", "O", "C", "C", "C", "C", "C", "C", "C", "C", "C", "C", "C", "C", "C", "C", "C", "C", "C", "C", "C", "C", "C", "C", "C", "C", "C", "C", "C", "C", "C", "C", "C", "C", "C", "C", "C", "C", "C", "C", "C", "C", "C", "C", "C", "C", "C", "C", "C", "C", "C", "C", "C", "C", "C", "C", "C", "C", "C", "C", "C", "C", "C", "C", "C", "C", "C", "C", "C", "C", "C", "C", "C", "C", "C", "C", "C", "C", "C", "C", "C", "C", "C", "C", "C", "C", "C", "C", "C", "C", "C", "C", "C", "C", "C", "C", "C", "C", "C", "C", "C", "C", "C", "C", "C", "C", "C", "C", "C", "C", "C", "C", "C", "C", "C", "C", "C", "C", "C", "C", "C", "C", "C", "C", "C", "C", "C", "C", "C", "C", "C", "C", "C", "C", "C", "C", "C", "C", "C", "C", "C", "C", "C", "C", "C", "C", "C", "C", "C", "C", "C", "C", "C", "C", "C", "C", "C", "C", "C", "C", "C", "C", "C", "C", "C", "C", "C", "C", "C", "C", "C", "C", "C", "C", "C", "C", "C", "C", "C", "C", "C", "C", "O", "O", "O", "O", "O", "O", "O", "O", "O", "Ir", "Ir", "Ir", "Ir", "O", "O", "O", "O", "O", "O", "O", "O", "Ir", "Ir", "Ir", "Ir", "O", "O", "O", "O", "O", "O", "O", "O", "Ir", "Ir", "Ir", "Ir", "O", "O", "O", "O", "O", "O", "O", "O", "Ir", "Ir", "Ir", "Ir", "O", "O", "O", "O", "O", "O", "O", "O", "Ir", "Ir", "Ir", "Ir"], "cartesian_positions_angstrom": [[-5.83, -2.577, -13.661], [-3.319, -0.671, -13.595], [-8.39, -4.452, -13.558], [-3.337, -6.34, -13.552], [-0.758, -1.674, -13.268], [-3.344, -3.483, -13.225], [-5.858, -5.444, -13.179], [-8.376, -7.393, -13.161], [-1.623, -3.171, -12.296], [-4.167, -5.049, -12.274], [-6.648, -1.491, -12.274], [-6.68, -7.035, -12.231], [-7.436, -3.31, -11.245], [-2.496, -4.507, -11.16], [-4.972, -1.085, -11.132], [-4.996, -3.786, -11.048], [-4.995, -6.465, -11.02], [-7.675, -6.036, -10.888], [-2.529, -1.9, -10.87], [-7.654, -0.743, -10.799], [-7.519, -3.222, -9.856], [-5.039, -0.776, -9.778], [-5.045, -4.223, -9.776], [-2.494, -1.393, -9.753], [-2.514, -4.396, -9.743], [-5.065, -5.92, -9.726], [-7.58, -6.63, -9.685], [-7.554, -1.521, -9.672], [-2.512, -5.902, -9.479], [-8.797, -3.796, -9.015], [-6.282, -3.748, -8.98], [-3.771, -1.188, -8.961], [-3.787, -3.904, -8.937], [-6.279, -1.232, -8.896], [-1.261, -1.29, -8.884], [-6.303, -6.276, -8.878], [-3.785, -6.267, -8.877], [-8.819, -6.315, -8.833], [-3.784, -2.549, -8.095], [-6.228, -2.518, -8.038], [-1.269, -0.003, -8.028], [-1.302, -2.557, -8.022], [-6.359, -5.006, -8.008], [-6.255, -7.536, -7.994], [-8.728, -5.02, -7.992], [-6.332, -0.006, -7.973], [-3.79, -5.034, -7.918], [-7.546, -2.527, -7.142], [-2.531, -2.535, -7.148], [-5.02, -2.525, -7.147], [-5.032, -7.552, -7.116], [-5.032, -0.0, -7.111], [-0.011, -0.006, -7.108], [-5.06, -5.025, -7.098], [-7.544, -5.024, -7.084], [-2.5, -5.03, -7.092], [-7.566, -1.267, -6.233], [-2.527, -1.266, -6.241], [-5.016, -1.264, -6.241], [-7.544, -3.764, -6.223], [-5.033, -3.768, -6.229], [-2.524, -3.776, -6.229], [-5.046, -6.293, -6.22], [-2.515, -6.298, -6.215], [-7.55, -6.3, -6.215], [-6.289, -1.268, -5.353], [-3.775, -1.264, -5.336], [-1.268, -1.273, -5.344], [-6.288, -3.766, -5.337], [-1.259, -3.766, -5.341], [-8.81, -6.298, -5.331], [-3.782, -6.291, -5.336], [-3.777, -3.781, -5.335], [-6.295, -6.298, -5.328], [-1.26, -0.004, -4.453], [-8.812, -5.032, -4.45], [-6.292, -0.006, -4.453], [-3.777, -2.523, -4.448], [-6.294, -5.031, -4.448], [-6.294, -2.518, -4.449], [-3.776, -0.002, -4.446], [-3.778, -5.038, -4.446], [-1.259, -2.52, -4.446], [-2.518, -5.036, -3.561], [-2.518, -2.518, -3.561], [-7.553, -5.036, -3.561], [-7.553, -2.518, -3.561], [-7.553, 0.0, -3.561], [-5.036, -5.036, -3.561], [-5.036, -2.518, -3.561], [-5.036, 0.0, -3.561], [-2.518, 0.0, -3.561], [-2.518, -3.777, -2.67], [-2.518, -1.259, -2.67], [-7.553, -3.777, -2.67], [-7.553, -1.259, -2.67], [-2.518, -6.294, -2.67], [-5.036, -3.777, -2.67], [-5.036, -1.259, -2.67], [-7.553, -6.294, -2.67], [-5.036, -6.294, -2.67], [-8.812, -6.294, -1.78], [-1.259, -3.777, -1.78], [-6.294, -6.294, -1.78], [-6.294, -3.777, -1.78], [-6.294, -1.259, -1.78], [-3.777, -6.294, -1.78], [-3.777, -3.777, -1.78], [-3.777, -1.259, -1.78], [-1.259, -1.259, -1.78], [-8.812, -5.036, -0.89], [-1.259, -2.518, -0.89], [-6.294, -5.036, -0.89], [-6.294, -2.518, -0.89], [-6.294, 0.0, -0.89], [-3.777, -5.036, -0.89], [-3.777, -2.518, -0.89], [-3.777, 0.0, -0.89], [-1.259, 0.0, -0.89], [-7.553, -7.553, 0.0], [-7.553, -5.036, 0.0], [-5.036, -7.553, 0.0], [-5.036, -5.036, 0.0], [-5.036, -2.518, 0.0], [-2.518, -7.553, 0.0], [-2.518, -5.036, 0.0], [-2.518, -2.518, 0.0], [-7.553, -2.518, 0.0], [-7.553, -6.294, 0.89], [-7.553, -3.777, 0.89], [-5.036, -6.294, 0.89], [-5.036, -3.777, 0.89], [-5.036, -1.259, 0.89], [-2.518, -6.294, 0.89], [-2.518, -3.777, 0.89], [-2.518, -1.259, 0.89], [-7.553, -1.259, 0.89], [-3.777, -1.259, 1.78], [-6.294, -6.294, 1.78], [-1.259, -1.259, 1.78], [-3.777, -6.294, 1.78], [-3.777, -3.777, 1.78], [-6.294, -1.259, 1.78], [-8.812, -6.294, 1.78], [-8.812, -3.777, 1.78], [-6.294, -3.777, 1.78], [-6.294, -7.553, 2.67], [-6.294, -5.036, 2.67], [-3.777, -7.553, 2.67], [-3.777, -5.036, 2.67], [-3.777, -2.518, 2.67], [-8.812, -7.553, 2.67], [-8.812, -5.036, 2.67], [-1.259, -2.518, 2.67], [-6.294, -2.518, 2.67], [-2.518, -2.518, 3.561], [-2.518, 0.0, 3.561], [-7.553, -2.518, 3.561], [-2.518, -7.553, 3.561], [-2.518, -5.036, 3.561], [-5.036, -2.518, 3.561], [-7.553, -7.553, 3.561], [-7.553, -5.036, 3.561], [-5.036, -5.036, 3.561], [-5.038, -1.255, 4.437], [-7.547, -1.26, 4.442], [-2.531, -1.259, 4.442], [-7.547, -6.303, 4.455], [-7.563, -3.769, 4.451], [-2.504, -3.771, 4.457], [-2.533, -6.301, 4.45], [-5.043, -3.769, 4.457], [-5.025, -6.301, 4.453], [-1.266, -1.268, 5.286], [-8.847, -6.303, 5.306], [-3.746, -3.767, 5.316], [-6.236, -1.254, 5.343], [-6.357, -3.768, 5.353], [-3.838, -1.253, 5.349], [-6.228, -6.299, 5.35], [-8.786, -3.761, 5.386], [-3.801, -6.313, 5.387], [-8.803, -5.072, 6.207], [-3.797, -2.528, 6.212], [-6.294, -5.038, 6.229], [-1.277, -0.091, 6.219], [-8.804, -7.536, 6.231], [-3.784, -4.992, 6.252], [-1.261, -2.441, 6.27], [-6.296, -2.492, 6.284], [-6.303, -7.55, 6.305], [-7.562, -0.332, 7.003], [-7.559, -5.373, 7.032], [-2.562, -2.188, 7.039], [-2.497, -5.034, 7.056], [-5.054, -4.645, 7.086], [-5.048, -2.912, 7.087], [-7.56, -7.082, 7.114], [-7.532, -1.981, 7.153], [-2.531, -0.514, 7.147], [-2.664, -7.242, 8.179], [-7.579, -4.742, 8.227], [-2.451, -5.044, 8.243], [-2.573, -2.803, 8.288], [-5.058, -2.471, 8.353], [-5.011, -5.12, 8.398], [-2.454, -0.316, 8.476], [-7.499, -7.351, 8.484], [-7.477, -2.103, 8.555], [-6.664, -5.743, 9.582], [-4.185, -3.67, 9.605], [-1.646, -1.774, 9.632], [-6.638, -0.234, 9.639], [-8.363, -6.098, 10.502], [-5.856, -4.126, 10.534], [-3.342, -2.114, 10.561], [-0.736, -0.38, 10.676], [-8.391, -3.136, 10.894], [-3.344, -4.99, 10.912], [-5.838, -6.893, 10.978], [-5.821, -1.258, 11.046], [-9.152, -4.769, 11.806], [-4.092, -6.623, 11.863], [-4.09, -0.959, 11.908], [-6.627, -2.893, 11.855], [-2.349, -6.374, 12.745], [-2.339, -0.698, 12.774], [-4.878, -2.624, 12.761], [-7.4, -4.531, 12.709], [-2.352, -3.556, 13.176], [-4.888, -5.426, 13.193], [-7.389, -7.326, 13.238], [-7.387, -1.679, 13.206], [-4.101, -3.81, 14.09], [-6.631, -5.684, 14.096], [-6.627, -0.023, 14.098], [-1.58, -1.923, 14.089], [-8.383, -5.937, 14.975], [-0.826, -0.284, 14.976], [-3.333, -2.17, 14.976], [-5.861, -4.038, 14.971], [-3.343, -5.004, 15.449], [-5.859, -6.879, 15.455], [-5.862, -1.214, 15.456], [-8.379, -3.111, 15.448], [-9.142, -4.747, 16.33], [-4.1, -6.645, 16.337], [-4.1, -0.975, 16.334], [-6.626, -2.853, 16.335], [-2.353, -6.394, 17.225], [-2.353, -0.726, 17.244], [-4.875, -2.598, 17.226], [-7.388, -4.488, 17.205], [-2.347, -3.547, 17.682], [-4.861, -5.427, 17.664], [-7.398, -7.34, 17.669], [-7.403, -1.677, 17.702], [-4.093, -3.796, 18.566], [-6.613, -5.684, 18.531], [-6.623, -0.047, 18.572], [-1.594, -1.937, 18.603]]}, "structure_relaxed_in_r2scan": {"lattice_angstrom": [[-7.553, 0.0, 0.0], [-2.518, -7.553, 0.0], [-2.506, -3.389, 33.032]], "species": ["O", "O", "O", "O", "O", "O", "O", "O", "Ir", "Ir", "Ir", "Ir", "O", "O", "O", "O", "O", "O", "O", "O", "C", "C", "C", "C", "C", "C", "C", "C", "C", "C", "C", "C", "C", "C", "C", "C", "C", "C", "C", "C", "C", "C", "C", "C", "C", "C", "C", "C", "C", "C", "C", "C", "C", "C", "C", "C", "C", "C", "C", "C", "C", "C", "C", "C", "C", "C", "C", "C", "C", "C", "C", "C", "C", "C", "C", "C", "C", "C", "C", "C", "C", "C", "C", "C", "C", "C", "C", "C", "C", "C", "C", "C", "C", "C", "C", "C", "C", "C", "C", "C", "C", "C", "C", "C", "C", "C", "C", "C", "C", "C", "C", "C", "C", "C", "C", "C", "C", "C", "C", "C", "C", "C", "C", "C", "C", "C", "C", "C", "C", "C", "C", "C", "C", "C", "C", "C", "C", "C", "C", "C", "C", "C", "C", "C", "C", "C", "C", "C", "C", "C", "C", "C", "C", "C", "C", "C", "C", "C", "C", "C", "C", "C", "C", "C", "C", "C", "C", "C", "C", "C", "C", "C", "C", "C", "C", "C", "C", "C", "C", "C", "C", "C", "C", "C", "C", "C", "C", "C", "C", "C", "C", "C", "C", "C", "C", "C", "C", "C", "C", "C", "O", "O", "O", "O", "O", "O", "O", "O", "O", "Ir", "Ir", "Ir", "Ir", "O", "O", "O", "O", "O", "O", "O", "O", "Ir", "Ir", "Ir", "Ir", "O", "O", "O", "O", "O", "O", "O", "O", "Ir", "Ir", "Ir", "Ir", "O", "O", "O", "O", "O", "O", "O", "O", "Ir", "Ir", "Ir", "Ir", "O", "O", "O", "O", "O", "O", "O", "O", "Ir", "Ir", "Ir", "Ir"], "cartesian_positions_angstrom": [[-5.834, -2.588, -13.66], [-3.32, -0.702, -13.589], [-8.397, -4.479, -13.544], [-3.346, -6.373, -13.546], [-0.762, -1.693, -13.259], [-3.36, -3.487, -13.231], [-5.878, -5.443, -13.168], [-8.387, -7.402, -13.161], [-1.636, -3.184, -12.294], [-4.183, -5.042, -12.278], [-6.647, -1.482, -12.272], [-6.694, -7.024, -12.234], [-7.436, -3.274, -11.274], [-2.516, -4.519, -11.162], [-4.976, -1.063, -11.147], [-5.012, -3.77, -11.048], [-5.0, -6.464, -11.037], [-7.706, -6.014, -10.901], [-2.548, -1.93, -10.862], [-7.655, -0.71, -10.797], [-7.524, -3.206, -9.869], [-5.047, -0.766, -9.785], [-5.048, -4.228, -9.779], [-2.498, -1.394, -9.757], [-2.513, -4.4, -9.754], [-5.069, -5.915, -9.74], [-7.583, -6.622, -9.702], [-7.555, -1.507, -9.675], [-2.507, -5.911, -9.492], [-8.794, -3.791, -9.017], [-6.294, -3.746, -8.986], [-3.777, -1.185, -8.972], [-3.784, -3.897, -8.946], [-6.281, -1.227, -8.901], [-1.266, -1.281, -8.888], [-6.307, -6.281, -8.894], [-3.791, -6.264, -8.878], [-8.81, -6.317, -8.838], [-3.783, -2.548, -8.1], [-6.223, -2.512, -8.044], [-1.27, 0.001, -8.029], [-1.308, -2.552, -8.026], [-6.359, -5.013, -8.022], [-6.249, -7.536, -8.0], [-8.738, -5.02, -7.999], [-6.335, -0.005, -7.972], [-3.788, -5.031, -7.93], [-7.546, -2.53, -7.152], [-2.536, -2.532, -7.149], [-5.016, -2.525, -7.149], [-5.029, -7.552, -7.115], [-5.03, 0.001, -7.117], [-0.017, -0.004, -7.11], [-5.061, -5.024, -7.108], [-7.543, -5.025, -7.096], [-2.504, -5.022, -7.1], [-7.562, -1.269, -6.242], [-2.521, -1.266, -6.241], [-5.023, -1.262, -6.243], [-7.547, -3.766, -6.23], [-5.036, -3.77, -6.231], [-2.521, -3.773, -6.226], [-5.043, -6.29, -6.224], [-2.515, -6.293, -6.223], [-7.548, -6.297, -6.222], [-6.293, -1.266, -5.351], [-3.775, -1.262, -5.344], [-1.261, -1.27, -5.346], [-6.293, -3.767, -5.339], [-1.257, -3.768, -5.341], [-8.811, -6.298, -5.338], [-3.778, -6.288, -5.338], [-3.778, -3.775, -5.339], [-6.294, -6.296, -5.333], [-1.26, -0.001, -4.455], [-8.812, -5.035, -4.452], [-6.294, -0.003, -4.454], [-3.777, -2.517, -4.45], [-6.294, -5.033, -4.449], [-6.294, -2.516, -4.45], [-3.776, -0.002, -4.45], [-3.778, -5.033, -4.448], [-1.26, -2.518, -4.449], [-2.518, -5.036, -3.561], [-2.518, -2.518, -3.561], [-7.553, -5.036, -3.561], [-7.553, -2.518, -3.561], [-7.553, 0.0, -3.561], [-5.036, -5.036, -3.561], [-5.036, -2.518, -3.561], [-5.036, 0.0, -3.561], [-2.518, 0.0, -3.561], [-2.518, -3.777, -2.67], [-2.518, -1.259, -2.67], [-7.553, -3.777, -2.67], [-7.553, -1.259, -2.67], [-2.518, -6.294, -2.67], [-5.036, -3.777, -2.67], [-5.036, -1.259, -2.67], [-7.553, -6.294, -2.67], [-5.036, -6.294, -2.67], [-8.812, -6.294, -1.78], [-1.259, -3.777, -1.78], [-6.294, -6.294, -1.78], [-6.294, -3.777, -1.78], [-6.294, -1.259, -1.78], [-3.777, -6.294, -1.78], [-3.777, -3.777, -1.78], [-3.777, -1.259, -1.78], [-1.259, -1.259, -1.78], [-8.812, -5.036, -0.89], [-1.259, -2.518, -0.89], [-6.294, -5.036, -0.89], [-6.294, -2.518, -0.89], [-6.294, 0.0, -0.89], [-3.777, -5.036, -0.89], [-3.777, -2.518, -0.89], [-3.777, 0.0, -0.89], [-1.259, 0.0, -0.89], [-7.553, -7.553, 0.0], [-7.553, -5.036, 0.0], [-5.036, -7.553, 0.0], [-5.036, -5.036, 0.0], [-5.036, -2.518, 0.0], [-2.518, -7.553, 0.0], [-2.518, -5.036, 0.0], [-2.518, -2.518, 0.0], [-7.553, -2.518, 0.0], [-7.553, -6.294, 0.89], [-7.553, -3.777, 0.89], [-5.036, -6.294, 0.89], [-5.036, -3.777, 0.89], [-5.036, -1.259, 0.89], [-2.518, -6.294, 0.89], [-2.518, -3.777, 0.89], [-2.518, -1.259, 0.89], [-7.553, -1.259, 0.89], [-3.777, -1.259, 1.78], [-6.294, -6.294, 1.78], [-1.259, -1.259, 1.78], [-3.777, -6.294, 1.78], [-3.777, -3.777, 1.78], [-6.294, -1.259, 1.78], [-8.812, -6.294, 1.78], [-8.812, -3.777, 1.78], [-6.294, -3.777, 1.78], [-6.294, -7.553, 2.67], [-6.294, -5.036, 2.67], [-3.777, -7.553, 2.67], [-3.777, -5.036, 2.67], [-3.777, -2.518, 2.67], [-8.812, -7.553, 2.67], [-8.812, -5.036, 2.67], [-1.259, -2.518, 2.67], [-6.294, -2.518, 2.67], [-2.518, -2.518, 3.561], [-2.518, 0.0, 3.561], [-7.553, -2.518, 3.561], [-2.518, -7.553, 3.561], [-2.518, -5.036, 3.561], [-5.036, -2.518, 3.561], [-7.553, -7.553, 3.561], [-7.553, -5.036, 3.561], [-5.036, -5.036, 3.561], [-5.036, -1.258, 4.435], [-7.54, -1.26, 4.444], [-2.534, -1.261, 4.443], [-7.542, -6.302, 4.454], [-7.565, -3.768, 4.456], [-2.502, -3.77, 4.456], [-2.534, -6.3, 4.452], [-5.044, -3.768, 4.458], [-5.022, -6.3, 4.455], [-1.264, -1.267, 5.281], [-8.841, -6.303, 5.304], [-3.745, -3.77, 5.315], [-6.23, -1.255, 5.347], [-6.359, -3.764, 5.355], [-3.842, -1.257, 5.349], [-6.224, -6.302, 5.355], [-8.791, -3.759, 5.389], [-3.8, -6.312, 5.388], [-8.802, -5.074, 6.206], [-3.797, -2.533, 6.216], [-6.288, -5.036, 6.227], [-1.277, -0.087, 6.216], [-8.792, -7.535, 6.23], [-3.785, -4.995, 6.256], [-1.252, -2.438, 6.28], [-6.302, -2.492, 6.293], [-6.293, -7.557, 6.308], [-7.553, -0.319, 6.992], [-7.552, -5.379, 7.025], [-2.56, -2.18, 7.032], [-2.495, -5.026, 7.058], [-5.052, -4.633, 7.085], [-5.052, -2.922, 7.084], [-7.548, -7.079, 7.118], [-7.533, -1.96, 7.166], [-2.525, -0.52, 7.151], [-2.647, -7.212, 8.156], [-7.569, -4.714, 8.212], [-2.442, -4.989, 8.249], [-2.601, -2.772, 8.292], [-5.077, -2.451, 8.353], [-5.004, -5.105, 8.418], [-2.47, -0.296, 8.486], [-7.489, -7.334, 8.507], [-7.477, -2.037, 8.584], [-6.675, -5.721, 9.578], [-4.205, -3.649, 9.6], [-1.668, -1.769, 9.64], [-6.631, -0.196, 9.639], [-8.381, -6.085, 10.484], [-5.86, -4.11, 10.517], [-3.375, -2.105, 10.564], [-0.746, -0.37, 10.652], [-8.394, -3.155, 10.88], [-3.351, -5.004, 10.906], [-5.845, -6.902, 10.987], [-5.826, -1.248, 11.057], [-9.15, -4.786, 11.79], [-4.094, -6.636, 11.851], [-4.099, -0.971, 11.912], [-6.629, -2.9, 11.845], [-2.349, -6.382, 12.725], [-2.343, -0.704, 12.761], [-4.874, -2.63, 12.75], [-7.397, -4.532, 12.69], [-2.339, -3.578, 13.165], [-4.873, -5.447, 13.194], [-7.384, -7.336, 13.242], [-7.379, -1.693, 13.206], [-4.097, -3.828, 14.076], [-6.63, -5.695, 14.082], [-6.63, -0.037, 14.084], [-1.579, -1.94, 14.075], [-8.391, -5.95, 14.952], [-0.831, -0.307, 14.962], [-3.335, -2.189, 14.95], [-5.859, -4.055, 14.949], [-3.342, -5.026, 15.431], [-5.862, -6.895, 15.443], [-5.862, -1.23, 15.444], [-8.378, -3.135, 15.427], [-9.144, -4.761, 16.311], [-4.1, -6.659, 16.314], [-4.098, -0.992, 16.309], [-6.627, -2.865, 16.313], [-2.344, -6.409, 17.187], [-2.346, -0.741, 17.209], [-4.868, -2.618, 17.198], [-7.382, -4.503, 17.164], [-2.349, -3.554, 17.658], [-4.864, -5.432, 17.636], [-7.395, -7.347, 17.64], [-7.404, -1.686, 17.682], [-4.092, -3.817, 18.541], [-6.619, -5.695, 18.495], [-6.624, -0.058, 18.543], [-1.6, -1.949, 18.576]]}}], "notes_on_the_results": {"notes": ["the search could add or remove atoms at the chemical potentials given, as if from a reservoir, and the interface energy includes what that gained; had the two crystals been their only source, with pure elements left over, the same cells would give 3.57 J/m², or less if those elements reacted in turn"]}, "run_times": ["structure search with the learned potential PET-MAD, 3 runs (233 to 261 atoms): 1,632 to 1,991 s each on 16 vCPUs (AMD EPYC).", "r²SCAN relaxation in our DFT code (261 atoms): 322 s on 16 vCPUs (AMD EPYC).", "r²SCAN single point in our DFT code (261 atoms): 493 s on 16 vCPUs (AMD EPYC)."]}